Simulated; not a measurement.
{"formula": "AuAl", "space_group": "Pnma", "property": "Seebeck coefficient against doping and temperature", "of": {"carriers": "holes"}, "method": {"name": "Boltzmann equation at a constant relaxation time, on r²SCAN's bands with spin–orbit coupling", "program": "The DFT code and BoltzTraP2 26.3.1", "known_error": "In our tests on six undoped semimetals at 300 K, it had the wrong sign in four, and missed the measured coefficients by 9 to 177 μV/K. In later tests with the DFT code on ScAs and WSi₂, whose bands overlap by over 1 eV, it had the right signs, and missed their small coefficients by up to 7 μV/K. Our only test on a doped crystal whose bands overlap by over 0.1 eV in r²SCAN was Cu₃SbSe₄, which is really a semiconductor, and there it missed measured coefficients by up to 340 μV/K."}, "notes": ["Each mass is that of one parabolic band with as many holes and the same conductivity or Seebeck coefficient. Those are of the holes alone, and count the undoped crystal's own among them. The Seebeck mass is null where no such band was found.", "The values without an axis are for grains of all orientations side by side.", "While one sign of carrier conducts, the coefficient depends on how the relaxation time changes with energy, and not on its length. The second set of values has scattering in proportion to the density of states, which in doped crystals missed measurements by more, nearly always falling short, and sometimes had the wrong sign. Among undoped semimetals it had the measured sign in CoSi, NbP, NbAs, TaAs and ScAs, but on r²SCAN's bands not in Fe₂VAl.", "Doping only moves the Fermi level in the static crystal's bands, which is crude at 10²¹ per cm³. Phonon drag and polarons are left out, and whether the crystal can be so doped or so heated isn't calculated."], "caution": "Some of these results are doubtful; see the notes after them.", "structure": {"cell": {"a": 6.196, "b": 3.567, "c": 6.246}, "sites": [["Au", "4c", 0.0077, 0.25, 0.1875], ["Al", "4c", 0.1767, 0.25, 0.5737]], "relaxed_in": "r²SCAN", "starting_structure": "a calculated one from the Materials Project"}, "values": {"seebeck_coefficient_microvolt_per_K": null}, "ground_state": {"method": "r²SCAN", "program": "dft", "energy_above_hull_meV_per_atom": 5, "magnetic_order": "none"}, "notes_on_the_results": {"notes": ["The interpolation misses further points by about 27 meV, which is more than our check allows. So the figures are only a guide, and aren't counted as this crystal's values.", "The undoped crystal's own electrons and holes change the coefficient by 10 μV/K or more up to 10²¹ per cm³ at 300 K, up to 10²¹ at 600 K and up to 10²¹ at 900 K, and the second set's often at heavier doping and lower temperature too. Those values, of which some even have their sign reversed, hang on the overlap, and on giving electrons and holes the same relaxation time. r²SCAN can close a real gap.", "The bands have an overlap of 3.03 eV, against an overlap of 3.03 eV without spin–orbit coupling. A narrow gap or an overlap can change much with the method, and these results with it.", "Within 0.3 eV of their top, the valence bands have maxima at a point near k = (0.33, 0, 0) (2 valleys). Here k is in the reciprocal axes of the conventional cell. Valleys with a barrier of under 15 meV between them count as one.", "BoltzTraP2 interpolated the bands from 812 k-points that symmetry leaves distinct, and misses further points in and around the overlap by about 27 meV.", "If the real crystal has a gap, even HSE06 may leave it too narrow or closed, since the structure was relaxed without one, which can move the bonds that set it.", "The undoped values hang on the overlap, and the coefficient above all on the assumption that electrons and holes have the same relaxation time. At 300, 600 and 900 K the two sets disagree even in its sign, so the bands alone don't settle it.", "The highest power factor is sought among the dopings of 10¹⁷ to 10²¹ per cm³ that give the coefficient the carriers' own sign, and leave the Fermi level within 0.5 eV of the overlap. At 600 and 900 K there is no such doping. At 300 K its coefficient is under 100 μV/K in size, so the carriers' own conduction of heat would leave a poor thermoelectric.", "The remaining notes are on the crystal's structure and ground state.", "The crystal's relaxation began in space group P2_1/m with 8 atoms in the primitive cell, and ended within 0.03 Å of the higher symmetry of space group Pnma."]}, "run_times": {"this_property": ["r²SCAN+SOC single point with band energies, 4 runs (8 atoms, 400 k-points): from 15 s (bands at 60 k-points) to 55 s (bands at 256 k-points) on 16 vCPUs, summing to 2.2 min.", "BoltzTraP2, band interpolation and Boltzmann transport (8 atoms, 10 bands, 812 irreducible k-points): 32 s on 4 vCPUs (Intel Xeon).", "BoltzTraP2, band interpolation and search for valleys (8 atoms, 10 bands, 812 irreducible k-points): 25 s on 4 vCPUs (Intel Xeon).", "Together these used 38 vCPU-minutes."]}}